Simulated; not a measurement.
{"material": "ZrO2 with Ca on 9.38% of the cation sites and compensating vacancies on 4.69% of the O sites, stress-free", "series": ["Fluorite oxides with 3 Ca on cation sites and 3 anion vacancies, in a cell of 32 formula units, stress-free: the host changes", "ZrO2 with 3 X on cation sites and 3 anion vacancies, in a cell of 32 formula units, stress-free: the element X changes", "ZrO2 with n Ca on cation sites and n anion vacancies, in a cell of 32 formula units, stress-free: the number n changes"], "method": "Plane-wave PAW DFT in our DFT code, with static nuclei, in a neutral periodic cell of 32 formula units, Zr29Ca3O61. Structures were searched with the learned potential PET-MAD, which also proposed the steps, and relaxed on r²SCAN+rVV10's forces at the k-point (¼, ¼, ¼). Values in r²SCAN, PBEsol and LDA are each relaxed again in that functional, on its own lattice, and HSE06's are single points on the r²SCAN+rVV10 structures. Energies, gaps and charges are taken on four k-points that include Γ, after a search for lower electronic states, which also tries spin in the main method, and in the others if the gap is narrow. A gap is between the last filled and the first empty level there, a defect's included. The smooth cutoff is centred at 570 eV, or 510 eV in HSE06. The cell's edges are free and its angles held, but for the monoclinic phase's own. The polar phase's long axis is a, its polar and spacer layers alternate along b, and its polar axis is c. Space groups are those of the pure oxides. Each phase was tested for a plateau by relaxing its atoms further, towards 0.001 eV/Å, and then its cell if they moved, and any fall of over 0.5 meV per formula unit was kept. The cations are in one fixed quasi-random arrangement. Coordinations are Hoppe's effective ones, with their weighted bond lengths. PET-MAD tried each compensating vacancy or guest anion on each site in turn, separately in each stress-free phase. With several such vacancies that reaches only a few of their arrangements, so a phase's lowest one may lie several to tens of meV per formula unit under the one that is given. The search for the tetragonal phase leans against forms in which Hf and Zr lose their eighth bond, and of two searches for a sevenfold phase, one that keeps it whole is preferred to one that half collapses. Two cells' levels are lined up by the mean electrostatic potential at their O atoms. There is no vibrational, surface or interface energy.", "known_errors": ["The checks against measurements give mean differences, for r²SCAN+rVV10 unless another method is named. Our marks were set beforehand. A value's is in brackets, and changes between compositions or stresses have to be within 50% of their size, with 80% going the right way.", "The polar phase's lattice constants, against measured ones of HfO2 with Ce, Y or Zr and of ZrO2: 0.6% off on 16 values (mark 1%). This met our marks.", "The HSE06 gap, against a film of Hf0.5Zr0.5O2: 6% too high on 1 value (mark 10%). This met our marks.", "The tetragonal phase's energy over the monoclinic's at 0 K, against the heats of that change in hot HfO2 and ZrO2: 28% too high on 2 values (mark 30%); the change is 98% off. This missed our marks.", "Whether the dopants with which one lab found a high remanent polarisation (Y, La, Sr, Ba, Nd, Sm and Er) favour polar over monoclinic HfO2, at 6.25%, more than those with a low one (Al, Ga, In, Mg, Co and Ni): 42 of 42 pairs go the right way. This met our marks. The order within either group wasn't tested.", "Which way HfO2's phases move with more Y, Sr, Ba, Mg or Ce, against experiment: 5 of 6 go the right way. This met our marks. The wrong one is Mg's.", "Other dopants weren't checked, nor the effects of vacancies or strain.", "VASP's r²SCAN+rVV10 differs by 6% on 23 energies (of 36 meV per formula unit on average).", "In undoped crystals, on 33 energies (of 47 meV per formula unit on average), the differences from the RPA are 6% for r²SCAN+rVV10, 33% for r²SCAN, 13% for PBEsol, 35% for LDA and 50% for HSE06.", "A doped cell's stress-free phases are searched twice, the second time harder. So a lower form may remain.", "Another quasi-random arrangement of the dopants changed 84 energies between phases by 24% on average, and 28 meV per formula unit at most."], "doubts": ["Some of these results are doubtful; see the notes after them."], "energy_over_the_polar_phase_meV_per_formula_unit": {"monoclinic (P2₁/c)": {"r²SCAN+rVV10": -21.8, "PBEsol": -37.6, "LDA": -21.5, "HSE06": -52.2, "methods_agree_on_the_sign": "yes among these, but the polar phase isn't kept in r²SCAN"}, "antipolar orthorhombic (Pbca)": {"r²SCAN+rVV10": -23.1, "PBEsol": -22.1, "LDA": -23.6, "HSE06": -21.8, "methods_agree_on_the_sign": "yes among these, but the polar phase isn't kept in r²SCAN"}, "tetragonal (P4₂/nmc)": {"r²SCAN+rVV10": -55.8, "PBEsol": -53.1, "LDA": -70.3, "HSE06": -50.5, "methods_agree_on_the_sign": "yes among these, but the polar phase isn't kept in r²SCAN"}}, "lowest_of_these": {"r²SCAN+rVV10": "tetragonal", "PBEsol": "tetragonal", "LDA": "tetragonal", "HSE06": "monoclinic or tetragonal (within 2 meV)"}, "r²SCAN+rVV10_over_the_polar_phase_in_two_other_quasi_random_arrangements_searched_once_meV_per_formula_unit": [{"monoclinic": -52.3, "antipolar": -57.0, "tetragonal": -96.5}, "no polar phase was found"], "changes": {"from": "ZrO2, stress-free", "the monoclinic (P2₁/c) phase's energy over the polar phase's, in meV per formula unit": {"r²SCAN+rVV10": 12.4, "PBEsol": 15.1, "LDA": 18.0, "HSE06": 10.5, "methods_agree_on_the_sign": "yes among these, but the polar phase isn't kept in r²SCAN"}, "the antipolar orthorhombic (Pbca) phase's energy over the polar phase's, in meV per formula unit": {"r²SCAN+rVV10": -9.3, "PBEsol": -10.9, "LDA": -10.4, "HSE06": -14.4, "methods_agree_on_the_sign": "yes among these, but the polar phase isn't kept in r²SCAN"}, "the tetragonal (P4₂/nmc) phase's energy over the polar phase's, in meV per formula unit": {"r²SCAN+rVV10": -82.6, "PBEsol": -79.1, "LDA": -80.4, "HSE06": -82.2, "methods_agree_on_the_sign": "yes among these, but the polar phase isn't kept in r²SCAN"}, "the polar phase's gap, in eV": {"r²SCAN+rVV10": -0.44, "PBEsol": -0.37, "LDA": -0.42, "HSE06": -0.49, "methods_agree_on_the_sign": "yes among these, but the polar phase isn't kept in r²SCAN"}, "the polar phase's last filled and first empty levels, in eV": {"HSE06": [0.06, -0.43]}}, "phases": {"polar orthorhombic (Pca2₁)": {"search": "PET-MAD relaxed 515 starts, of which 107 kept this phase, and r²SCAN+rVV10 refined 13.", "r²SCAN+rVV10": {"a_b_c_A": [5.228, 5.11, 5.129], "volume_per_cation_site_A3": 34.26, "by_element": {"Ca": {"coordination": 6.5, "bond_A": 2.329, "bader_charge_e": 1.59}, "Zr": {"coordination": 6.4, "bond_A": 2.135, "bader_charge_e": 2.68}, "O": {"coordination": 3.3, "bond_A": 2.145, "bader_charge_e": -1.35}}, "mean_anion_shifts_from_fluorite_A": {"tetragonal_along_a": 0.289, "polar_along_c": 0.204, "antipolar_along_c": 0.193}, "rms_shift_from_the_pure_phase_A": 0.25}, "PBEsol": {"a_b_c_A": [5.213, 5.098, 5.118]}, "LDA": {"a_b_c_A": [5.164, 5.061, 5.078]}, "gap_eV": {"r²SCAN+rVV10": 3.96, "PBEsol": 3.5, "LDA": 3.48, "HSE06": 5.03}, "lowest_sites_found": [{"what": "anion vacancy", "bonded_sites": ["Ca", "Zr", "Zr"], "nearest_dopant_A": 2.2, "nearest_vacancy_A": 3.0}, {"what": "anion vacancy", "bonded_sites": ["Zr", "Zr", "Zr"], "nearest_dopant_A": 3.5, "nearest_vacancy_A": 3.0}, {"what": "anion vacancy", "bonded_sites": ["Ca", "Zr", "Zr"], "nearest_dopant_A": 2.0, "nearest_vacancy_A": 3.0}]}, "monoclinic (P2₁/c)": {"search": "PET-MAD relaxed 227 starts, of which 212 kept this phase, and r²SCAN+rVV10 refined 12.", "r²SCAN+rVV10": {"a_b_c_A": [5.331, 5.177, 5.202], "angles_deg": [90.0, 90.0, 98.6], "volume_per_cation_site_A3": 35.49, "by_element": {"Ca": {"coordination": 6.3, "bond_A": 2.326, "bader_charge_e": 1.59}, "Zr": {"coordination": 6.4, "bond_A": 2.131, "bader_charge_e": 2.67}, "O": {"coordination": 3.3, "bond_A": 2.141, "bader_charge_e": -1.35}}}, "r²SCAN": {"a_b_c_A": [5.349, 5.192, 5.212], "angles_deg": [90.0, 90.0, 98.7]}, "PBEsol": {"a_b_c_A": [5.32, 5.169, 5.195], "angles_deg": [90.0, 90.0, 99.0]}, "LDA": {"a_b_c_A": [5.273, 5.13, 5.156], "angles_deg": [90.0, 90.0, 98.9]}, "gap_eV": {"r²SCAN+rVV10": 4.06, "r²SCAN": 4.1, "PBEsol": 3.6, "LDA": 3.57, "HSE06": 5.16}, "last_filled_and_first_empty_levels'_shifts_from_the_polar_phase_eV": {"HSE06": [-0.06, 0.07]}, "lowest_sites_found": [{"what": "anion vacancy", "bonded_sites": ["Ca", "Zr", "Zr"], "nearest_dopant_A": 2.1, "nearest_vacancy_A": 2.9}, {"what": "anion vacancy", "bonded_sites": ["Ca", "Zr", "Zr"], "nearest_dopant_A": 2.0, "nearest_vacancy_A": 2.9}, {"what": "anion vacancy", "bonded_sites": ["Zr", "Zr", "Zr"], "nearest_dopant_A": 3.6, "nearest_vacancy_A": 5.5}]}, "antipolar orthorhombic (Pbca)": {"search": "PET-MAD relaxed 347 starts, of which 252 kept this phase, and r²SCAN+rVV10 refined 9.", "r²SCAN+rVV10": {"a_b_c_A": [5.216, 5.088, 5.145], "volume_per_cation_site_A3": 34.14, "by_element": {"Ca": {"coordination": 6.5, "bond_A": 2.343, "bader_charge_e": 1.59}, "Zr": {"coordination": 6.5, "bond_A": 2.139, "bader_charge_e": 2.68}, "O": {"coordination": 3.4, "bond_A": 2.149, "bader_charge_e": -1.35}}}, "r²SCAN": {"a_b_c_A": [5.23, 5.101, 5.159]}, "PBEsol": {"a_b_c_A": [5.202, 5.077, 5.133]}, "LDA": {"a_b_c_A": [5.157, 5.039, 5.095]}, "gap_eV": {"r²SCAN+rVV10": 4.19, "r²SCAN": 4.19, "PBEsol": 3.71, "LDA": 3.7, "HSE06": 5.3}, "last_filled_and_first_empty_levels'_shifts_from_the_polar_phase_eV": {"HSE06": [-0.13, 0.14]}, "lowest_sites_found": [{"what": "anion vacancy", "bonded_sites": ["Ca", "Zr", "Zr"], "nearest_dopant_A": 2.1, "nearest_vacancy_A": 3.0}, {"what": "anion vacancy", "bonded_sites": ["Ca", "Zr", "Zr"], "nearest_dopant_A": 2.0, "nearest_vacancy_A": 4.8}, {"what": "anion vacancy", "bonded_sites": ["Zr", "Zr", "Zr"], "nearest_dopant_A": 3.6, "nearest_vacancy_A": 3.0}]}, "tetragonal (P4₂/nmc)": {"search": "PET-MAD relaxed 211 starts, of which 208 kept this phase, and r²SCAN+rVV10 refined 13.", "r²SCAN+rVV10": {"a_b_c_A": [5.106, 5.152, 5.125], "volume_per_cation_site_A3": 33.7, "by_element": {"Ca": {"coordination": 6.7, "bond_A": 2.34, "bader_charge_e": 1.59}, "Zr": {"coordination": 6.7, "bond_A": 2.153, "bader_charge_e": 2.69}, "O": {"coordination": 3.5, "bond_A": 2.163, "bader_charge_e": -1.36}}, "rms_shift_from_the_pure_phase_A": 0.25, "share_of_Hf_and_Zr_with_eight_bonds_of_those_that_vacancies_allow": 0.88}, "r²SCAN": {"a_b_c_A": [5.117, 5.172, 5.137]}, "PBEsol": {"a_b_c_A": [5.092, 5.134, 5.113]}, "LDA": {"a_b_c_A": [5.053, 5.081, 5.07]}, "gap_eV": {"r²SCAN+rVV10": 4.47, "r²SCAN": 4.49, "PBEsol": 3.93, "LDA": 3.9, "HSE06": 5.61}, "last_filled_and_first_empty_levels'_shifts_from_the_polar_phase_eV": {"HSE06": [-0.11, 0.47]}, "lowest_sites_found": [{"what": "anion vacancy", "bonded_sites": ["Zr", "Zr", "Zr", "Zr"], "nearest_dopant_A": 4.0, "nearest_vacancy_A": 5.7}, {"what": "anion vacancy", "bonded_sites": ["Ca", "Zr", "Zr", "Zr"], "nearest_dopant_A": 2.1, "nearest_vacancy_A": 3.3}, {"what": "anion vacancy", "bonded_sites": ["Ca", "Ca", "Zr", "Zr"], "nearest_dopant_A": 2.1, "nearest_vacancy_A": 3.3}]}, "non-polar orthorhombic (Pbcn)": {"search": "PET-MAD relaxed 507 starts, of which 0 kept this phase, and r²SCAN+rVV10 refined 2.", "not_found": "In r²SCAN+rVV10 it relaxed to a structure nearer to the cubic phase. It ended 0.34 Å rms from the pure cubic phase, with 6 atoms over 0.7 Å from its sites, and 24% of the way to the antipolar phase. That end lies at -55.5 meV per formula unit from the polar phase."}}, "r²SCAN+rVV10_structure_of_the_polar_phase": {"cell_A": [[10.456, 0.0, 0.0], [0.0, 10.221, 0.0], [0.0, 0.0, 10.259]], "fractional_positions": {"Ca": "0.0115 0.0001 0.0054; 0.2431 0.5082 0.2462; 0.5034 0.5003 0.4957", "Zr": "0.0175 0.0066 0.4957; 0.9945 0.2391 0.2360; 0.9873 0.2428 0.7410; 0.9935 0.5100 0.0130; 0.9972 0.5143 0.5133; 0.9865 0.7409 0.2581; 0.9870 0.7485 0.7594; 0.2400 0.0039 0.2569; 0.2342 0.0017 0.7508; 0.2521 0.2302 0.0015; 0.2741 0.2244 0.5026; 0.2467 0.5163 0.7330; 0.2610 0.7369 0.0003; 0.2663 0.7422 0.4971; 0.5130 0.0088 0.0037; 0.5209 0.0029 0.5016; 0.5040 0.2453 0.2626; 0.4847 0.2454 0.7541; 0.5114 0.5157 0.9912; 0.4851 0.7408 0.2494; 0.4856 0.7469 0.7465; 0.7401 0.0105 0.2457; 0.7370 0.0126 0.7500; 0.7689 0.2455 0.9960; 0.7707 0.2410 0.4938; 0.7280 0.5152 0.2479; 0.7328 0.5118 0.7491; 0.7623 0.7475 0.9994; 0.7598 0.7437 0.5030", "O": "0.1427 0.1285 0.1324; 0.1263 0.1554 0.3759; 0.1374 0.1364 0.6243; 0.1247 0.1643 0.8699; 0.1224 0.3729 0.1064; 0.0914 0.3979 0.6542; 0.1189 0.6530 0.1213; 0.1088 0.6221 0.3859; 0.1339 0.6474 0.6298; 0.1165 0.5945 0.8762; 0.0720 0.9073 0.2126; 0.1893 0.9161 0.4366; 0.0651 0.9099 0.6744; 0.1767 0.8839 0.9036; 0.3874 0.1449 0.1298; 0.3801 0.1022 0.3812; 0.3893 0.1124 0.6284; 0.3630 0.1023 0.8819; 0.3624 0.3512 0.3670; 0.3354 0.3542 0.6461; 0.3825 0.3634 0.9175; 0.3866 0.6139 0.1152; 0.3626 0.6307 0.3688; 0.3778 0.6183 0.6251; 0.3639 0.6154 0.8680; 0.3235 0.8558 0.1597; 0.4355 0.8492 0.4213; 0.3256 0.8522 0.6669; 0.4354 0.8464 0.9228; 0.6411 0.1511 0.1281; 0.6214 0.1367 0.3784; 0.6410 0.1517 0.6258; 0.6083 0.1488 0.8799; 0.5543 0.4086 0.1638; 0.6697 0.3802 0.3916; 0.5768 0.4024 0.6927; 0.6736 0.4073 0.9277; 0.6301 0.6422 0.1204; 0.6226 0.6510 0.3666; 0.6353 0.6469 0.6291; 0.6139 0.6485 0.8741; 0.5690 0.9161 0.1794; 0.6904 0.9134 0.4302; 0.5717 0.9133 0.6784; 0.6845 0.9195 0.9316; 0.8800 0.1210 0.1269; 0.8755 0.1134 0.3704; 0.8874 0.1111 0.6189; 0.8604 0.1230 0.8647; 0.8504 0.3689 0.1503; 0.9566 0.3543 0.4011; 0.8357 0.3637 0.6426; 0.9346 0.3540 0.9007; 0.8764 0.6155 0.1338; 0.8561 0.6033 0.3838; 0.8834 0.6171 0.6354; 0.8557 0.6017 0.8834; 0.8216 0.8472 0.1773; 0.9354 0.8363 0.4378; 0.8193 0.8468 0.6845; 0.9295 0.8226 0.9287"}}, "notes_on_the_results": {"doubts": ["The cell that is listed as the polar phase is strongly distorted, and lies 28% of the way to the tetragonal phase. The other energies count from it.", "In r²SCAN, the polar phase distorted past our own limits for counting it as that phase, or changed its variant. It ended 0.33 Å rms from the pure polar phase, with 4 atoms over 0.7 Å from its sites, and 46% of the way to the tetragonal phase."]}, "run_times": ["one phase's search with PET-MAD, and its r²SCAN+rVV10 relaxations in our DFT code, 15 runs (93 atoms): 1,263 to 4,206 s each on 4 vCPUs (AMD EPYC).", "one phase's search with PET-MAD, and its r²SCAN+rVV10 relaxations in our DFT code, 5 runs (93 atoms): 2,262 to 6,169 s each on 8 vCPUs (AMD EPYC).", "tighter r²SCAN+rVV10 relaxations of the phases in our DFT code, 11 runs (93 atoms): 51 to 169 s each on 8 vCPUs (Intel Xeon).", "r²SCAN+rVV10 single points in our DFT code, with a search for lower electronic states and Bader charges (93 atoms): 768 s on 16 vCPUs (AMD EPYC).", "the phases, bands and saddle relaxed again in r²SCAN, in our DFT code, with steps from PET-MAD (93 atoms): 299 s on 8 vCPUs (AMD EPYC).", "tighter r²SCAN relaxations of the phases in our DFT code (93 atoms): 187 s on 8 vCPUs (Intel Xeon).", "r²SCAN single points in our DFT code, with a search for lower electronic states (93 atoms): 116 s on 16 vCPUs (AMD EPYC).", "the phases, bands and saddle relaxed again in PBEsol, in our DFT code, with steps from PET-MAD (93 atoms): 548 s on 8 vCPUs (AMD EPYC).", "tighter PBEsol relaxations of the phases in our DFT code (93 atoms): 334 s on 8 vCPUs (Intel Xeon).", "PBEsol single points in our DFT code, with a search for lower electronic states (93 atoms): 64 s on 16 vCPUs (AMD EPYC).", "the phases, bands and saddle relaxed again in LDA, in our DFT code, with steps from PET-MAD (93 atoms): 423 s on 8 vCPUs (AMD EPYC).", "tighter LDA relaxations of the phases in our DFT code (93 atoms): 148 s on 8 vCPUs (Intel Xeon).", "LDA single points in our DFT code, with a search for lower electronic states (93 atoms): 37 s on 16 vCPUs (AMD EPYC).", "HSE06 single points in our DFT code, with a search for lower electronic states (93 atoms): 45 s on one H200.", "r²SCAN+rVV10 single points in our DFT code, with a search for lower electronic states (93 atoms): 109 s on 8 vCPUs (AMD EPYC)."]}